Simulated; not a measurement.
{"formula": "AsI3F6", "space_group": "P-1", "property": "band gap under pressure", "method": {"name": "r²SCAN+rVV10, from cells of slightly less and more volume with the shape and atoms relaxed, at 0 K", "program": "dft", "known_error": "In our tests of r²SCAN on nine mostly stiff crystals without moments, the gap's dE/d ln V was on average 1.0 eV from the measured one and its dE/dP 7 meV per GPa, though a soft crystal's error per GPa can be many times that."}, "notes": ["Its molecules, chains or layers are only weakly bound to one another, so the modulus, and any slope per GPa, is rough.", "The slopes leave out spin–orbit coupling, which can change them."], "caution": "Some of these results are doubtful; see the notes after them.", "values": {"gap_slope_with_pressure_meV_per_GPa": -108, "gap_slope_with_log_volume_eV": 1.32, "least_direct_gap_slope_with_log_volume_eV": 0.43, "hydrostatic_bulk_modulus_GPa": 12.2}, "structure": {"cell": {"a": 5.667, "b": 7.933, "c": 10.324, "alpha": 90.88, "beta": 77.01, "gamma": 78.87}, "sites": [["As", "2i", 0.0466, 0.2306, 0.1912], ["I", "2i", 0.2712, 0.2371, 0.5323], ["I", "2i", 0.3155, 0.159, 0.7797], ["I", "2i", 0.405, 0.6268, 0.166], ["F", "2i", 0.0259, 0.0425, 0.2756], ["F", "2i", 0.078, 0.4187, 0.1089], ["F", "2i", 0.1643, 0.8104, 0.8965], ["F", "2i", 0.1845, 0.6539, 0.6835], ["F", "2i", 0.2688, 0.269, 0.2772], ["F", "2i", 0.2873, 0.1135, 0.0681]], "relaxed_in": "r²SCAN+rVV10", "starting_structure": "a measured one from the Crystallography Open Database"}, "ground_state": {"method": "r²SCAN+rVV10", "program": "dft", "energy_above_hull_meV_per_atom": 6, "band_gap_eV": 1.55, "band_gap_with_spin_orbit_eV": 1.51, "magnetic_order": "none"}, "notes_on_the_results": {"notes": ["With 2% less and more volume (steps of 0.02 in ln V), and the shape and atoms relaxed, the pressure changes by +0.27 and −0.22 GPa, which is a bulk modulus of 12.2 GPa. Each 1% of volume changes a by 0.51%, b by 0.13% and c by 0.21%, and the angles too.", "The r²SCAN+rVV10 gap changes by −27 meV when squeezed and by +25 meV when stretched, so dE/d ln V is 1.32 eV and dE/dP is −107.7 meV per GPa.", "The least direct gap changes by −8 meV when squeezed and by +10 meV when stretched, so its dE/d ln V is 0.43 eV and its dE/dP is −35.4 meV per GPa.", "A slope of under 1 eV in the volume is within the method's error, so even its sign is unsure.", "The remaining notes are on the crystal's structure and ground state.", "Its volume ends 8% smaller than in the measured structure from which it began. The calculation leaves out thermal and zero-point expansion.", "In our tests on crystals of molecules, so narrow a gap in r²SCAN+rVV10 was typically 25 to 40% narrower than HSE06's, which may itself be too narrow."]}, "run_times": {"this_property": ["r²SCAN+rVV10 relaxation in a fixed cell, 11 runs (20 atoms, 105 k-points): from 21 s (1 step) to 2.4 min (6 steps) on 16 vCPUs, summing to 16 min.", "r²SCAN+rVV10 single point with band energies, 3 runs (20 atoms, 24 k-points): from 11 s (bands at 31 k-points) to 20 s (bands at 43 k-points) on 16 vCPUs (Intel Xeon), summing to 43 s.", "Together these used 4.4 vCPU-hours."]}}